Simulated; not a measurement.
{"reaction": "SbMe2(SMe) → SbMe2 + SMe", "what": "Loss of SMe from (methanethiolato)dimethylantimony as a radical, in the gas", "ligands": {"Me": "methyl", "SMe": "methanethiolato"}, "about": "Each species is calculated as one uncharged molecule in vacuum, in its lowest form found, whatever its form in a real solid, liquid or vapour. Molecules are chosen to fill series, and some have never been made.", "series": ["Loss of SMe from MMe2(SMe) as a radical, in the gas", "Loss of X from SbMe2X as a radical, in the gas", "Loss of SMe from Sb(SMe)Z2 as a radical, in the gas"], "method": {"program": "The DFT code, in Gaussian basis sets, with all electrons and scalar relativity (X2C).", "structures": "Shapes, conformers and spins were searched with the learned potential OrbMol-v2. The lowest few of each spin were then relaxed in PBE0-D3(BJ), which also gave the harmonic vibrations. That used x2c-TZVPPall on C and H, and the energies' basis on other atoms.", "energies": "Single points on those structures, each with a search for lower electronic states, in x2c-TZVPPall (quadruple zeta from K on) with added diffuse functions, and with no counterpoise correction. Open shells are unrestricted, and so is a singlet where that lowers it. Each species has the spin that is lowest in ωB97M-V, which is the main method. ωB97M(2) is a double hybrid.", "CCSD(T)": "On restricted Hartree–Fock orbitals, in x2c-TZVPPall, plus MP2's change on going to x2c-QZVPPall with added diffuse functions. Hf to Hg instead have cc-pwCVTZ-PP and cc-pwCVQZ-PP, with core potentials. The valence is correlated, with any shells just under it, and the rest is frozen. It isn't extrapolated to a complete basis.", "thermal_terms": "An ideal gas at 1 bar, of rigid rotors with PBE0-D3(BJ)'s unscaled harmonic vibrations. The entropy of modes under about 100 cm⁻¹ is damped by Grimme's formula. Only one conformer counts, so entropies and free energies of floppy molecules are rough. All the methods share these terms, and the spin–orbit shift.", "charges_and_bond_orders": "Intrinsic charges and spin populations come from the DFT code's own form of intrinsic atomic orbitals, and bond orders are Wiberg–Mayer indices in similar orbitals.", "spin_orbit_coupling": "Its shift is that of self-consistent two-component PBE0, in a triple-zeta basis with spin–orbit core potentials on heavy atoms. A light degenerate radical has its first-order lowering instead, and a free F, Cl or Br atom has its hydride's shift plus that lowering (an atom's from the DFT code's built-in PBE atom)."}, "check_against_measurements": "This reaction counts as unchecked, as the check had too few cases like it. On 36 measured main-group bond enthalpies (nearly all to H, halogens or alkyls, and none of them to Ga or In), ωB97M-V is off by a mean of 10 kJ/mol (3.1%), and passes the marks that were set beforehand.", "check_of_the_search": "Of 139 random reactions that were searched again, with 2.5 times the effort and other random starts, 0 of 263 species and 2 of 32 saddles came out over 4 kJ/mol lower. The largest fall in a barrier was 41 kJ/mol (13%). The reaction enthalpies moved by a mean of 0.1 kJ/mol (0.04%). That leaves out 1 whose repeat hadn't ended.", "products_less_reactants": {"enthalpy_at_298_K_kJ_per_mol": {"ωB97M-V": 245.2, "PBE0-D3(BJ)": 246.4, "r²SCAN-D4": 239.5, "ωB97M(2)": 251.7, "CCSD(T)": 246.5}, "agreement": "The 5 values agree on its sign. They span 12 kJ/mol, or 5% of ωB97M-V's.", "its_parts_kJ_per_mol": {"ωB97M-V electronic energy": 258.3, "spin–orbit shift": -2.9, "PBE0-D3(BJ) zero-point energy": -11.3, "heating to 298 K": 1.0}, "PBE0-D3(BJ)_entropy_at_298_K_J_per_mol_K": 152, "ωB97M-V_Gibbs_energy_at_1_bar_kJ_per_mol": {"298 K": 200, "500 K": 168, "700 K": 136}, "D3(BJ)_dispersion's_part_of_PBE0's_value_kJ_per_mol": 12.0}, "the_broken_bond_in_PBE0-D3(BJ)": {"ligand": "SMe", "distances_Å": {"Sb–S": 2.423}, "bond_order": 0.93, "relaxed_force_constant_N_per_m": 181, "ligand's_intrinsic_charge_e": -0.26, "ligand's_Bader_charge_e": -0.42, "electronic_energy_to_part_the_unrelaxed_fragments_kJ_per_mol": 260, "their_relaxation_afterwards_kJ_per_mol": {"the rest": -1, "the ligand": -1}}, "ceilings_on_the_rate": {"method": "A rough ceiling, as no path was searched: the equilibrium constant, times the rate at which the two products would rejoin if every collision of hard spheres 5 Å across did so, and at most kT/h. A barrier to rejoining, a change of spin or the need to line up makes the real rate lower, perhaps by powers of ten. It's the forward rate alone, in the high-pressure limit, so a small molecule at a reactor's pressure can be far slower, and a surface far faster. The rates aren't checked against measurements, and an error of 10 kJ/mol changes one 8-fold at 300 °C. The methods share their entropies, whose error can be tenfold too, and isn't in the spread.", "200 °C": {"log10_of_the_rate_per_s": {"ωB97M-V": -9.2, "PBE0-D3(BJ)": -9.3, "r²SCAN-D4": -8.5, "ωB97M(2)": -9.9, "CCSD(T)": -9.3}, "spread_across_methods_in_powers_of_ten": 1.3, "in_ωB97M-V": {"set_by": "the products' parting", "ΔH_kJ_per_mol": 244, "log10_of_the_prefactor_of_exp(−ΔH/RT)_per_s": 17.8}}, "300 °C": {"log10_of_the_rate_per_s": {"ωB97M-V": -4.4, "PBE0-D3(BJ)": -4.6, "r²SCAN-D4": -3.9, "ωB97M(2)": -5.0, "CCSD(T)": -4.6}, "spread_across_methods_in_powers_of_ten": 1.1, "in_ωB97M-V": {"set_by": "the products' parting", "ΔH_kJ_per_mol": 243, "log10_of_the_prefactor_of_exp(−ΔH/RT)_per_s": 17.7}}, "400 °C": {"log10_of_the_rate_per_s": {"ωB97M-V": -1.1, "PBE0-D3(BJ)": -1.2, "r²SCAN-D4": -0.7, "ωB97M(2)": -1.6, "CCSD(T)": -1.2}, "spread_across_methods_in_powers_of_ten": 0.9, "in_ωB97M-V": {"set_by": "the products' parting", "ΔH_kJ_per_mol": 242, "log10_of_the_prefactor_of_exp(−ΔH/RT)_per_s": 17.6}}}, "species": [{"species": "SbMe2(SMe)", "name": "(methanethiolato)dimethylantimony", "formula": "C3H9SSb", "spin": "singlet", "starts_relaxed": {"by the learned potential": 24, "by DFT, until clearly higher": 2}, "in_PBE0-D3(BJ)": {"bonds_to_the_centre": [{"ligand": "Me", "count": 2, "distances_Å": {"Sb–C": 2.15}, "bond_order": 0.95, "relaxed_force_constant_N_per_m": 211, "ligand's_intrinsic_charge_e": -0.23}, {"ligand": "SMe", "count": 1, "distances_Å": {"Sb–S": 2.423}, "bond_order": 0.93, "relaxed_force_constant_N_per_m": 181, "ligand's_intrinsic_charge_e": -0.26}], "angles_degrees": {"C–Sb–C": [94], "C–Sb–S": [94, 97]}, "centre's_charge_e": {"intrinsic": 0.72, "Bader": 1.1}, "dipole_moment_D": 1.29, "highest_filled_level_eV": -6.39, "orbital_gap_eV": 5.63, "zero_point_energy_kJ_per_mol": 292.3, "entropy_at_298_K_J_per_mol_K": 414, "strongest_harmonic_infrared_bands_[cm⁻¹,km/mol]": [[354, 28], [526, 35], [777, 19], [840, 21], [3059, 52]], "atoms_Å": "Sb 0.000 0.000 0.000; C -0.643 0.478 1.995; H 0.193 0.888 2.560; H -1.443 1.217 1.943; H -1.012 -0.421 2.486; C 0.808 1.963 -0.369; H -0.009 2.676 -0.484; H 1.440 2.256 0.468; H 1.400 1.945 -1.283; C 2.353 -2.222 -0.591; S 2.062 -1.030 0.746; H 3.235 -2.796 -0.308; H 2.552 -1.722 -1.537; H 1.512 -2.905 -0.703"}}, {"species": "SbMe2", "name": "dimethylantimony", "formula": "C2H6Sb", "spin": "doublet", "⟨S²⟩_in_ωB97M-V": 0.754, "starts_relaxed": {"by the learned potential": 16, "by DFT, until clearly higher": 1}, "in_PBE0-D3(BJ)": {"bonds_to_the_centre": [{"ligand": "Me", "count": 2, "distances_Å": {"Sb–C": 2.16}, "bond_order": 0.97, "relaxed_force_constant_N_per_m": 205, "ligand's_intrinsic_charge_e": -0.23}], "angles_degrees": {"C–Sb–C": [93]}, "centre's_charge_e": {"intrinsic": 0.46, "Bader": 0.7}, "centre's_intrinsic_spin_population": 1.01, "dipole_moment_D": 0.82, "highest_filled_level_eV": -5.53, "orbital_gap_eV": 3.17, "zero_point_energy_kJ_per_mol": 187.7, "entropy_at_298_K_J_per_mol_K": 322, "strongest_harmonic_infrared_bands_[cm⁻¹,km/mol]": [[522, 40], [838, 24], [1455, 16], [3054, 23], [3163, 12]], "atoms_Å": "Sb 0.000 0.000 0.000; C 1.793 -0.312 -1.163; H 2.605 0.291 -0.754; H 2.077 -1.364 -1.120; H 1.621 -0.027 -2.200; C 0.912 -0.697 1.830; H 0.193 -0.646 2.646; H 1.244 -1.728 1.705; H 1.774 -0.073 2.070"}}, {"species": "SMe", "name": "methanethiyl radical", "formula": "CH3S", "smiles": "C[S]", "spin": "doublet", "⟨S²⟩_in_ωB97M-V": 0.753}], "run_times": ["search over shapes, conformers and spins, with the learned potential OrbMol-v2, 3 runs (5 to 14 atoms): 11 to 62 s each on 4 vCPUs (AMD EPYC, Intel Xeon).", "PBE0-D3(BJ) relaxations and vibrations, in the DFT code (14 atoms): 141 s on 8 vCPUs (AMD EPYC).", "single points in four functionals, with PBE0's charges and bond orders, in the DFT code (14 atoms): 77 s on 8 vCPUs (Intel Xeon).", "PBE0-D3(BJ) relaxations and vibrations, in the DFT code, 2 runs (5 to 9 atoms): 32 to 82 s each on 4 vCPUs (AMD EPYC).", "single points in four functionals, with PBE0's charges and bond orders, in the DFT code, 2 runs (5 to 9 atoms): 24 to 71 s each on 4 vCPUs (AMD EPYC).", "PBE0 single points without and with spin–orbit coupling, in the DFT code, 3 runs (5 to 14 atoms): 11 to 20 s each on 4 vCPUs (AMD EPYC).", "CCSD(T) in a triple-zeta basis, and MP2 in a quadruple-zeta one, in the DFT code (14 atoms): 73 s on 16 vCPUs (AMD EPYC).", "CCSD(T) in a triple-zeta basis, and MP2 in a quadruple-zeta one, in the DFT code (9 atoms): 71 s on 8 vCPUs (Intel Xeon).", "CCSD(T) in a triple-zeta basis, and MP2 in a quadruple-zeta one, in the DFT code (5 atoms): 15 s on 4 vCPUs (AMD EPYC).", "PBE0-D3(BJ) single points of the two unrelaxed fragments, in the DFT code (9 atoms): 9 s on 4 vCPUs (AMD EPYC)."]}